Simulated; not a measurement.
{"formula": "Mg14NbSn", "space_group": "Amm2", "property": "Mössbauer parameters", "of": {"nucleus": "119Sn"}, "method": {"name": "r²SCAN", "program": "dft", "known_error": "In our tests its isomer shifts missed 27 measured ones by 0.12 mm/s on average, and its splittings were typically a quarter off, and too large for tin(II)."}, "notes": ["The parameters are for atoms at rest. Velocities are for the γ ray of 23.87 keV. The splitting has the sign of eQVzz, for the excited level's tabulated quadrupole moment Q of −132 mb (Stone, IAEA, INDC(NDS)-0833, 2021).", "The hyperfine field rests on the calculated magnetic order, leaves out its orbital and dipolar parts, and isn't given as a value. At Sb in Pd₂MnSb it was 15% too large (Phys. Rev. C 13, OSTI 7362589).", "The isomer shift is against CaSnO₃ or SnO₂, from the density at the nucleus by a straight line that is fitted to the measured shifts of 27 sites. How well it ranks similar crystals hasn't been tested.", "Spin–orbit coupling is left out, which can move the gradients at and beside Sn. In our tests it moved some heavy elements' by next to nothing, and Bi's in Bi₂Se₃ by over half.", "The gradients are those of the magnetic state, whose order, uneven filling of the orbitals or slight distortion can give a site a gradient or an asymmetry that the structure's symmetry forbids.", "The remaining notes are on the crystal's structure and ground state.", "r²SCAN can give a metal moments that are too large, or that the real one lacks, and can choose the wrong order."], "caution": "The crystal's structure or ground state is in some doubt; see the notes after the results.", "values": {"sites": {"Sn": {"isomer_shift_mm_per_s": 2.0, "quadrupole_splitting_mm_per_s": 1.18, "Vzz_1e21_V_per_m2": -13.8, "asymmetry": 0.42, "Vzz_axis": "along b (towards a neighbouring Nb)", "contact_hyperfine_field_T": null}}}, "structure": {"cell": {"a": 10.276, "b": 6.186, "c": 11.022}, "sites": [["Mg", "2a", 0, 0, 0.0004], ["Mg", "2a", 0, 0, 0.5], ["Mg", "4c", 0.2472, 0, 0.6649], ["Mg", "4c", 0.2521, 0, 0.161], ["Mg", "4d", 0, 0.2495, 0.251], ["Mg", "4e", 0.5, 0.2485, 0.2489], ["Mg", "8f", 0.2536, 0.2448, 0.9144], ["Nb", "2b", 0.5, 0, 1.0004], ["Sn", "2b", 0.5, 0, 0.5013]], "relaxed_in": "r²SCAN", "starting_structure": "a calculated one from the Alexandria database"}, "ground_state": {"method": "r²SCAN", "program": "dft", "energy_above_hull_meV_per_atom": 83, "magnetic_order": "antiferromagnetic"}, "notes_on_the_results": {"notes": ["At Sn the calculation gives a contact hyperfine field of size 4.1 T.", "By Löwdin's projections, Sn's valence shell holds 1.70 s and 3.93 p electrons, of which the p orbital along the axis of Vzz holds 1.30 electrons, and the two across it 1.32 each on average. These counts move charge from anions to cations, so they compare only between sites with like neighbours, and to about 0.03 electron. In our tests an imbalance of under 0.2 electron followed the gradient poorly. In a few test crystals an s electron was worth about +3.6 mm/s of shift, and a p electron −0.4.", "The remaining notes are on the crystal's structure and ground state.", "Learned potentials relaxed some other structures of this formula and put them higher, and DFT didn't calculate them, so one may still be lower.", "In its magnetic order, a distortion strains the crystal by up to 0.4%, which is averaged out in the structure that is given."]}, "run_times": {"this_property": ["r²SCAN single point with electric field gradients, 2 runs (32 atoms, spin-polarised): 2.0 min (90 k-points) and 3.0 min (144 k-points) on 16 vCPUs (AMD EPYC).", "r²SCAN single point (32 atoms, 320 k-points, spin-polarised): 14 min on 16 vCPUs (AMD EPYC).", "Together these used 5.1 vCPU-hours."]}}